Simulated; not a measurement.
{"formula": "Ni3Sn4", "space_group": "C2/m", "property": "relaxed structure and ground state", "method": {"name": "LAK", "program": "VASP 6.6.1", "in_general": "The crystal is relaxed with density functional theory in VASP, a plane-wave PAW code, using LAK, a meta-GGA functional, with spin. DFT starts from a learned potential's guess (PET-MAD or PET-OMat) where that lies near the starting structure, and from the starting structure too where the guess goes far. A few collinear magnetic orders are tried wherever a moment survives, and the relaxation keeps the starting symmetry unless such an order lowers it. All this is at 0 K, for perfectly ordered crystals, without zero-point energy, spin–orbit coupling, a Hubbard U or long-range dispersion forces. VASP gives the energies, forces and stresses, and our own optimiser moves the atoms and the cell, with the stress corrected for the finite cutoff."}, "caution": "Some of these results are doubtful; see the notes after them.", "structure": {"cell": {"a": 12.396, "b": 4.154, "c": 5.291, "beta": 105.23}, "sites": [["Ni", "2a", 0, 0, 0], ["Ni", "4i", 0.215, 0, 0.3394], ["Sn", "4i", 0.1733, 0, 0.8145], ["Sn", "4i", 0.4275, 0, 0.6865]], "relaxed_in": "LAK", "starting_structure": "a measured one from the Crystallography Open Database", "before_relaxation": {"space_group": "C2/m", "cell": {"a": 12.214, "b": 4.06, "c": 5.219, "beta": 105}, "sites": [["Ni", "2a", 0, 0, 0], ["Ni", "4i", 0.2147, 0, 0.3369], ["Sn", "4i", 0.1718, 0, 0.8123], ["Sn", "4i", 0.4286, 0, 0.6864]]}}, "values": {"volume_Å3_per_atom": 18.78, "density_g_per_cm3": 8.22, "formation_energy_eV_per_atom": 0.002, "band_gap_eV": 0.0, "magnetic_order": "none"}, "measured": ["Measured at an unlisted temperature: a = 12.214 Å, b = 4.060 Å, c = 5.219 Å and β = 105.00° (Jeitschko and Jaberg, Acta Crystallographica B 38, 598, 1982; COD 2106093). The relaxed volume is 5.2% larger. In the measured cell, the relaxed fractional coordinates put every atom within 0.02 Å of its measured place."], "notes_on_the_results": {"notes": ["Relaxed Ni₃Sn₄: space group C2/m, 7 atoms in the primitive cell, 18.78 Å³ per atom, 8.22 g/cm³", "Neighbours: Ni1 has 6 Sn (2 at 2.59 and 4 at 2.66 Å) and 2 Ni at 2.79 Å. Ni2 has 3 Ni (2 at 2.68 and 1 at 2.79 Å) and 7 Sn at 2.69 to 2.79 Å. Sn1 has 5 Ni at 2.59 to 2.74 Å and 5 Sn (2 at 3.13, 2 at 3.34 and 1 at 3.39 Å). Sn2 has 5 Ni (2 at 2.66, 2 at 2.71 and 1 at 2.79 Å) and 5 Sn at 3.00 to 3.39 Å.", "Formation energy: 0.002 eV per atom, from ferromagnetic fcc Ni (space group Fm-3m) and grey Sn (space group Fd-3m).", "Magnetism: no moments. No lower state came from starting with parallel spins.", "Band gap (LAK): none, so it is a metal. The density of states at the Fermi level, averaged over about 0.1 eV, is 0.44 per eV per atom.", "With the PAW file Sn_sv_GW, LAK's forces can be rough on this run's grid, so the atoms' positions and the cell may be slightly off."], "on_the_method": {"caveats": ["With the PAW file Sn_sv_GW, LAK's forces can be rough on this run's grid, so the atoms' positions and the cell may be slightly off."]}}, "run_times": {"this_calculation": ["VASP, LAK single point, 2 runs (7 atoms, light settings): 3.5 min (48 k-points, spin-polarised) and 8.1 min (200 k-points) on 4 vCPUs (AMD EPYC).", "VASP, LAK single point, 2 runs (7 atoms): 4.8 min (200 k-points, spin-polarised, light settings) and 5.7 min (384 k-points) on 16 vCPUs (AMD EPYC).", "The learned potential PET-OMat, finite-difference Hessian to precondition DFT's relaxation, 2 runs (7 atoms): 6 to 13 s each on 4 vCPUs (AMD EPYC).", "VASP, LAK relaxation, 2 runs (7 atoms): 14 min (160 k-points, 6 steps) and 33 min (384 k-points, 5 steps) on 16 vCPUs (AMD EPYC).", "VASP, LAK single point with band energies (7 atoms, 384 k-points, bands at 282 k-points): 18 min on 16 vCPUs (Intel Xeon).", "Together these used 21 vCPU-hours."]}}